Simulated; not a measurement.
{"formula": "DyZn2", "space_group": "Imma", "property": "electric field gradients and quadrupole couplings", "method": {"name": "r²SCAN", "program": "our DFT code", "known_error": "In our tests on 74 crystals, 83 quadrupole couplings of various elements lay typically 10% from the measured ones, and within 25% four times in five, though small ones can be far off."}, "notes": ["The gradients are for atoms at rest. Vzz is the tensor's principal value of largest size. A coupling is the size of eQVzz/h, for the isotope's tabulated quadrupole moment Q (Stone, IAEA, INDC(NDS)-0833, 2021).", "In our tests on five metals of lanthanides with 4f in the core, each relaxed in both codes, our DFT code's and VASP's gradients at atoms other than the lanthanide and Pt differed by up to a quarter, and small ones and their asymmetries by more.", "Any hyperfine field from the 4f moments of Dy is left out.", "The remaining notes are on the crystal's structure and ground state.", "Dy is calculated as trivalent, with its 4f electrons held in the core, so their moment and levels are left out. Its PAW file is pslibrary's, regenerated with an added f projector that was set by agreement with VASP."], "caution": "Some of these results are doubtful; see the notes after them.", "structure": {"cell": {"a": 4.422, "b": 7.06, "c": 7.497}, "sites": [["Dy", "4e", 0, 0.25, 0.0284], ["Zn", "8h", 0, 0.0433, 0.6659]], "relaxed_in": "r²SCAN", "starting_structure": "a calculated one from the Materials Project"}, "values": {"sites": {"Dy": {"Vzz_1e21_V_per_m2": null}, "Zn": {"Vzz_1e21_V_per_m2": 4.94, "asymmetry": 0.03, "Vzz_axis": "along b", "isotope": "67Zn", "quadrupole_coupling_size_MHz": 14.6, "highest_NQR_line_MHz": 4.37}}}, "ground_state": {"method": "r²SCAN", "program": "our DFT code", "energy_above_hull_meV_per_atom": 0, "magnetic_order_without_4f_moments": "none"}, "notes_on_the_results": {"notes": ["In 10²¹ V/m², Vzz comes out as −7.8 (asymmetry 0.82) at Dy. That isn't given as a value, since the 4f electrons are frozen as a round shell, which leaves out their own gradient.", "Among the atoms of Zn, Vzz lies along 2 different directions.", "Where the asymmetry is near 1, Vzz's sign and axis say little.", "The remaining notes are on the crystal's structure and ground state.", "Learned potentials relaxed some other structures of this formula and put them higher, and DFT didn't calculate them, so one may still be lower."]}, "run_times": {"this_property": ["Our DFT code, r²SCAN single point with electric field gradients, 2 runs (6 atoms): 10 s (2,048 k-points) and 18 s (3,600 k-points) on 16 vCPUs."]}}